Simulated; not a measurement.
{"formula": "Au4AlGe", "space_group": "C2/c", "property": "electric field gradients and quadrupole couplings", "method": {"name": "r²SCAN", "program": "dft", "known_error": "These runs use's own PAW data, which differ from the ground state's."}, "notes": ["The gradients are for atoms at rest. Vzz is the tensor's principal value of largest size. A coupling is the size of eQVzz/h, for the isotope's tabulated quadrupole moment Q (Stone, IAEA, INDC(NDS)-0833, 2021). A site's number counts its element's sites in the structure's order.", "Spin–orbit coupling is left out, which can move the gradients at and beside Au. In our tests it moved some heavy elements' by next to nothing, and Bi's in Bi₂Se₃ by over half."], "caution": "Some of these results are doubtful; see the notes after them.", "structure": {"cell": {"a": 7.612, "b": 10.379, "c": 5.56, "beta": 100.12}, "sites": [["Au", "8f", 0.0787, 0.2208, 0.0237], ["Au", "8f", 0.239, 0.3922, 0.4403], ["Al", "4e", 0, -0.0034, 0.25], ["Ge", "4e", 0, 0.5591, 0.25]], "relaxed_in": "r²SCAN", "starting_structure": "a calculated one from the Alexandria database"}, "values": {"sites": {"Au1": {"Vzz_1e21_V_per_m2": -15.5, "asymmetry": 0.54, "Vzz_axis": "towards a neighbouring Au", "isotope": "197Au", "quadrupole_coupling_size_MHz": 205, "highest_NQR_line_MHz": 108}, "Au2": {"Vzz_1e21_V_per_m2": -15.7, "asymmetry": 0.68, "Vzz_axis": "towards a neighbouring Au", "isotope": "197Au", "quadrupole_coupling_size_MHz": 207, "highest_NQR_line_MHz": 111}, "Al": {"Vzz_1e21_V_per_m2": 0.7, "asymmetry": 0.51, "isotope": "27Al", "quadrupole_coupling_size_MHz": 2.47, "highest_NQR_line_MHz": 0.707}, "Ge": {"Vzz_1e21_V_per_m2": 2.91, "asymmetry": 0.87, "isotope": "73Ge", "quadrupole_coupling_size_MHz": 13.8, "highest_NQR_line_MHz": 2.15}}}, "ground_state": {"method": "r²SCAN", "program": "dft", "energy_above_hull_meV_per_atom": 129, "magnetic_order": "none"}, "notes_on_the_results": {"notes": ["By Löwdin's projections in the DFT code, Au1's d orbitals hold 9.69 electrons, and dxy + dx²−y² − (dxz + dyz)/2 − dz² is 0.00, with z along the axis of Vzz; Au2's d orbitals hold 9.64 electrons, and dxy + dx²−y² − (dxz + dyz)/2 − dz² is +0.05, with z along the axis of Vzz. These counts move charge from anions to cations, so they compare only between sites with like neighbours, and to about 0.03 electron. A positive imbalance makes Vzz more positive, but uneven p orbitals, which aren't counted, often outweigh it.", "The gradient at Au1 and Au2 is less sure than the known error says. Those of linear gold(I) were 11 to 38% too small, and those of square-planar gold(III) up to 1.9 mm/s off, most of all where the measured one is near zero.", "At Al and Ge, a coarser mesh of k-points may change the gradient by up to a quarter, or by 0.04 × 10²¹ V/m² where it is small.", "Where the asymmetry is near 1, Vzz's sign and axis say little.", "The remaining notes are on the crystal's structure and ground state.", "Started from a learned potential's guess instead, DFT relaxes the crystal into another form, with space group C2/c and 18.36 Å³ per atom, which is 34 meV per atom lower, and which the energy above the hull doesn't count."]}, "run_times": {"this_property": ["r²SCAN single point with electric field gradients (12 atoms, 972 k-points): 46 s on 16 vCPUs (Intel Xeon).", "r²SCAN single point with electric field gradients on a coarser k-mesh as a check (12 atoms, 420 k-points): 42 s on 4 vCPUs (Intel Xeon).", "r²SCAN single point (12 atoms, 420 k-points): 26 s on 16 vCPUs (Intel Xeon).", "Together these used 22 vCPU-minutes."]}}